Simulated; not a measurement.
{"formula": "RuOsSb4", "space_group": "P2/m", "property": "electric field gradients and quadrupole couplings", "method": {"name": "r²SCAN", "program": "dft", "known_error": "These runs use's own PAW data, which differ from the ground state's."}, "notes": ["The gradients are for atoms at rest. Vzz is the tensor's principal value of largest size. A coupling is the size of eQVzz/h, for the isotope's tabulated quadrupole moment Q (Stone, IAEA, INDC(NDS)-0833, 2021). A site's number counts its element's sites in the structure's order.", "Spin–orbit coupling is left out, which can move the gradients at and beside Os and Sb. In our tests it moved some heavy elements' by next to nothing, and Bi's in Bi₂Se₃ by over half.", "We haven't compared a gradient at Os with measurement, so the known error doesn't cover it."], "caution": "The crystal's structure or ground state is in some doubt; see the notes after the results.", "values": {"sites": {"Ru": {"Vzz_1e21_V_per_m2": 15.1, "asymmetry": 0.78, "isotope": "101Ru", "quadrupole_coupling_size_MHz": 168, "highest_NQR_line_MHz": 46.0}, "Os": {"Vzz_1e21_V_per_m2": 34.7, "asymmetry": 0.64, "Vzz_axis": "along b", "isotope": "189Os", "quadrupole_coupling_size_MHz": 721, "highest_NQR_line_MHz": 385}, "Sb1": {"Vzz_1e21_V_per_m2": -24.7, "asymmetry": 0.61, "isotope": "121Sb", "quadrupole_coupling_size_MHz": 325, "highest_NQR_line_MHz": 91.7}, "Sb2": {"Vzz_1e21_V_per_m2": -26.1, "asymmetry": 0.69, "isotope": "121Sb", "quadrupole_coupling_size_MHz": 343, "highest_NQR_line_MHz": 95.5}}}, "structure": {"cell": {"a": 5.972, "b": 3.229, "c": 6.719, "beta": 90.07}, "sites": [["Ru", "1a", 0, 0, 0], ["Os", "1h", 0.5, 0.5, 0.5], ["Sb", "2m", 0.1819, 0, 0.6416], ["Sb", "2n", 0.3174, 0.5, 0.1408]], "relaxed_in": "r²SCAN", "starting_structure": "a calculated one from the Open Quantum Materials Database"}, "ground_state": {"method": "r²SCAN", "program": "dft", "energy_above_hull_meV_per_atom": 0, "magnetic_order": "none"}, "notes_on_the_results": {"notes": ["By Löwdin's projections in the DFT code, Os's d orbitals hold 7.31 electrons, and dxy + dx²−y² − (dxz + dyz)/2 − dz² is +0.24, with z along the axis of Vzz. These counts move charge from anions to cations, so they compare only between sites with like neighbours, and to about 0.03 electron. A positive imbalance makes Vzz more positive, but uneven p orbitals, which aren't counted, often outweigh it.", "The remaining notes are on the crystal's structure and ground state.", "In r²SCAN, a gap as narrow as this crystal's is often half the real one, or less."]}, "run_times": {"this_property": ["r²SCAN single point with electric field gradients (6 atoms, 300 k-points): 16 s on 4 vCPUs (Intel Xeon).", "r²SCAN single point (6 atoms, 300 k-points): 16 s on 4 vCPUs (Intel Xeon).", "Together these used 2.1 vCPU-minutes."]}}